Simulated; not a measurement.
{"formula": "YMnInSe3", "space_group": "P2_1/m", "property": "band gap", "method": {"name": "HSE06, without phonons or spin–orbit coupling", "program": "dft", "known_error": "In our tests on eight chalcogenides of divalent manganese, HSE06 missed the measured gap by 0.3 eV on average, and was about 1 eV too narrow in the one oxide."}, "notes": ["HSE06 with spin–orbit coupling isn't set up here for magnets.", "Spin–orbit coupling, which is left out, may change this gap.", "Coordinates of k are in the reciprocal axes of the conventional cell.", "The remaining notes are on the crystal's structure and ground state.", "r²SCAN+rVV10 can choose the wrong magnetic order, or give one to a crystal that really has none."], "values": {"band_gap_eV": 1.66, "gap_type": "indirect", "valence_top_at": "zone-boundary point k = (0.5, 0, −0.5)", "conduction_bottom_at": "zone-boundary point k = (0, 0.5, 0)", "least_direct_gap_eV": 2.21, "least_direct_gap_at": "zone-boundary point k = (0.5, 0, −0.5)", "band_gap_with_spin_orbit_eV": null}, "structure": {"cell": {"a": 7.927, "b": 4.084, "c": 10.723, "beta": 107.77}, "sites": [["Y", "2e", 0.1992, 0.25, 0.1351], ["Mn", "2e", 0.5565, 0.25, 0.6052], ["In", "2e", 0.7919, 0.25, 0.2956], ["Se", "2e", 0.0561, 0.25, 0.8615], ["Se", "2e", 0.2684, 0.25, 0.425], ["Se", "2e", 0.5427, 0.25, 0.8348]], "relaxed_in": "r²SCAN+rVV10", "starting_structure": "a calculated one from the Open Quantum Materials Database"}, "ground_state": {"method": "r²SCAN+rVV10", "program": "dft", "energy_above_hull_meV_per_atom": 70, "band_gap_eV": 1.19, "magnetic_order": "antiferromagnetic"}, "run_times": {"this_property": ["HSE06 single point with band energies (12 atoms, 30 k-points, bands at 8 k-points, spin-polarised): 1.9 min on 16 vCPUs (Intel Xeon).", "PBEsol+U single point (12 atoms, 12 k-points, spin-polarised): 11 s on 4 vCPUs (Intel Xeon).", "HSE06 single point (12 atoms, 30 k-points, spin-polarised): 38 s on 16 vCPUs (AMD EPYC).", "Together these used 42 vCPU-minutes."]}}